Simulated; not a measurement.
{"film": "NiAl", "face": "NiAl(110)", "precursor": "Ni(EtCp)2", "co_reactants": ["Al(CH3)3"], "abbreviations": {"EtCpH": "1-ethylcyclopentadiene, C7H10", "EtCp": "ethylcyclopentadienyl, C7H9"}, "about": "A calculated cycle of thermal atomic layer deposition (ALD), in growth on one face of the film itself, so it says nothing of nucleation on another material. Its values are calculated, and use a measurement only where they say so. The precursor and the process may never have been tried, and volatility wasn't calculated. * marks an adsorbed species, (g) a gas and (s) a solid. Formulas show which atoms are joined, and no multiple bonds.", "caveat": "In rev-vdW-DF2's tests of this slab with Cl, CO and an adatom, a finer k-mesh than the energies' moved an energy of adsorption by up to 0.02 eV (1.2%), a wider cell (where the site was the same) by 0.01 eV (1.1%), and more held layers by 0.04 eV (2.9%), where the percentages are of those energies' mean size.", "series": ["Thermal ALD on NiAl(110) with Al(CH3)3, in which the metal's precursor changes", "Thermal ALD on NiAl(110) from Ni(EtCp)2, in which the co-reactant changes", "Thermal ALD from Ni(EtCp)2 and Al(CH3)3, in which the film or its face changes"], "conditions": "Ni(EtCp)2 at 10 Pa for 2 s, then Al(CH3)3 at 100 Pa for 10 s, each followed by 5 s in vacuum. Single Al(CH3)3 units are in equilibrium with larger molecules, which are taken to land as such units with no barrier.", "method": {"slab": "The slab was cut from the crystal at rev-vdW-DF2's lattice (a = 2.881 Å), and is 6.2 Å thick, with its lowest 50% of atoms held and Al and Ni outermost. In rev-vdW-DF2 it had the lowest surface energy of 8 endings of 5 low-index faces that aren't polar, each in its smallest cell, at chemical potentials midway between those of the film's equilibria with its two neighbouring solids.", "dft": "Plane-wave PAW DFT in our DFT code. Each adsorbed fragment and each step was calculated alone on a slab about 11 to 14 Å wide. Learned potentials proposed poses and paths, and rev-vdW-DF2 gave the structures and the adsorbates' harmonic vibrations. r²SCAN+rVV10, optB88-vdW and RPBE are single points on those. optB88-vdW is close kin to rev-vdW-DF2, so their agreement shows little. RPBE has no dispersion, and can leave a molecule unbound on those structures, which acts as a false barrier to its landing, so its kinetics means little for bulky precursors.", "network": "The steps were listed by rule: the loss of each ligand, the scissions of small fragments, chosen transfers of H and of ligands, and the ways to volatile products. A step outside that list may be faster. A metal complex or silane that any of our cycles doses is taken only in the pose in which it lands, even where a step makes it on the face. Some have a form that is lower by 0.2 to about 2 eV, so such a step can be far too slow. A larger ligand breaks down only by the one or two routes that a rough search with the learned potential PET-MAD found easiest, and takes H in one order. That choice matters: for one Ru precursor, adding other cycles' carbon fragments cut the growth 7 to 600 times, and the precursor's own deposition thousands of times. The co-reactant by itself runs on all this cycle's steps, which depend on the precursor's ligands, so its own deposit, and whether growth counts as self-limited, can differ greatly between cycles on one face.", "rates": "Harmonic transition-state theory, on the adsorbates' own modes less a saddle's lowest, with those under 50 cm⁻¹ raised to that, and ideal gases with their full entropy. There's no tunnelling, and equivalent paths count once. Diffusion and a molecule's landing in its adsorbed state are assumed to have no barrier. An atom joins or leaves a solid, with no barrier, as a bare adatom. On a flat face a lone one usually lies well above the solid, so the last ligand may leave more easily at a real step or island. A metal atom can also do so with one of the face's O, as at a kink, and in a further run with one halogen. Either can give etching, which may or may not be real. Where DFT's layers of a compound film's own elements, or of Al or Zn, gather into islands, atoms also pass straight between those and the solids, which can speed etching as well as growth, though a step's values are a lone adatom's. Other atoms first have to leave theirs.", "simulation": "Our own mean-field rate equations, with 15 sites a nm² and nothing fitted to measurements, ran from the clean face for up to 100 cycles. Residues can go on building up for thousands, so even a growth that isn't marked as still changing may later fall, or stop. By-products never return, one with a metal, Si or B but no C or H leaves no faster than its vapour pressure in that functional allows (where it isn't also a reactant, and the calculated solids and 100 Pa of O2 can make it up; RPBE's is often many powers of ten above the others', and can give false etching), and the face keeps its structure. In a cycle, residues stay on top and block the face, and a solid that their chemical potentials favour is only noted. The precursor was also run by itself, on the steps that all its cycles on this face share, and once more with its metal's carbides, nitrides, oxides and phosphides free to grow and one atomic layer of the film within reach. Any carbon of its own can also become graphite, with no barrier, in a third such run, and in no other. In those three its own O, and its N except on a nitride, are crowded as its other fragments are. No other solid has a surface of its own, so the model can miss the growth of an oxide that ends a real window. The cycles ended sooner only where they repeated exactly, or were very slow to integrate. Any others are marked as still changing if their deposit varied by over 5% plus 0.005 atoms a nm² in the last 30, unless they swing. A swing's mean can depend on the time steps. The metal and each calculated compound of the film's two elements can grow, with no barrier to nucleation or to mixing, though a bare metal atom reaches a compound only through its pure solid, and one atomic layer of the earlier film can react in each cycle, or in the whole of a reactant's run by itself. Many windows rest on that depth. Bare foreign adatoms that are under 1e-20 a site name no solid, unless the face also holds islands of them, or bare carbon chains.", "crowding": "A fragment's binding weakens as in DFT's layers of it, or of one with the same two or more atoms other than H, and steeply beyond the densest, which a small cell can make too sharp for a large ligand. Any other, and NH3, is raised by the layer's spreading pressure times its van der Waals footprint, and if it's volatile by at most its binding. Any attraction in DFT's layers is left out, unless single atoms gather into islands. A gas with a calculated vapour pressure counts as volatile above 1e-4 Pa, a sharp switch that can itself start or stop the growth. Only this cycle's own layers lend their curves, so another cycle on this face may crowd the same fragment differently. A molecule that may lie on top of the layer takes almost no room, so one that evaporates slowly can pile up past a layer. A metal complex's saddle is raised as its reactants are, and any other by the mean of its two sides. There are no hydrogen bonds between unlike species, so NH3 and H2O are hindered too much. In 5678 of our rev-vdW-DF2 calculations of a fragment or a saddle in a layer of another, made after this rule was chosen, the mean rise was 0.52 eV, and 0.80 eV by this rule, whose mean error was 0.50 eV (77% of the rises' mean size). 40% of those layers were of O, CO, Cl or F, and 75% on pure metals. A full layer can jam, since a step's products need their whole size in it, which can give a false lack of growth. Growth can be very sensitive to those sizes: making one residue 7% smaller cut one cycle's a hundredfold, and giving fragments that differ only in H their own sizes, in place of one, moved some onsets by over 200 K, in several functionals alike. The model also assumes that H crowds only H, that bare metal atoms crowd only each other, that a co-reactant's own O, N, halogen, Si, B, Al or Zn species crowd only each other (but for O beside a halide or oxide precursor), and that all the rest crowd each other. In DFT's layers those groups do crowd each other. The assumption stands in for a real layer's defects and for reactions on top of it, so the groups' amounts can add up to more than a real face holds. One further run has a single group. Where a layer was calculated in two cells, and its lone fragment binds more strongly in the wider one than in the narrower, that gain is left out, as is any smaller repulsion."}, "checks_against_measurements": ["This model missed our pass mark against published processes (70% of each outcome right, and temperatures within 50 K, better than guessing their median and 75% in order). So did an earlier version, whose cases guided its changes. It ran at its own doses, on flat faces, and is fitted to no case, but wasn't built blind to any. Growth counted, self-limited or not, at any temperature that the paper tried, unless one foreign solid stayed favoured. The figures are rev-vdW-DF2's. Its new cases are too few for a pass. Of 6 processes that grew the metal, it grew it in 3, but all of those are just old cases with one more dose. In 6 that grew an oxide or a nitride, it grew no metal, but nothing else either. For 7 precursors, its temperatures of decomposition were a mean 219 K from the published ones (42% of the absolute temperature; +162 K with its sign), or 120 K (23%; +40 K) if their carbon can become graphite, against 85 K for guessing their median. Many of the published ones are only upper bounds, and one is disputed. On the old cases, which are no test of the changes, it grew the metal in 19 of the 24 that did (RPBE in 4, and rev-vdW-DF2 in 2 if every adsorbate crowds every other), and wrongly in 3 of the 11 that didn't. It was off by 78 K (16%; +58 K) in 18 lowest reported temperatures of growth, against 47 K for guessing, and by 267 K (50%; +255 K) in 8 of decomposition, or 126 K (24%; +37 K) with graphite, against 86 K. Temperatures outside 50 to 650 °C count as those ends, and without graphite 9 of the 15 precursors didn't decompose below 650 °C. Most of the processes that grew the metal burn the ligands of Ru, Rh or Ir, and none confirms the model's growth from a chloride, or of a silicide or an aluminide.", "Against the tabulated enthalpies of 26 whole reactions of 12 precursors (halides, carbonyls and RuO₄), for each molecule of precursor, the mean absolute error was 1.57 eV (47% of the mean size) in rev-vdW-DF2, 1.59 (47%) in r²SCAN+rVV10, 1.94 (57%) in optB88-vdW and 1.76 (52%) in RPBE. Every one was too far uphill in every method, so the methods' spread doesn't show this error. VASP repeated three of them in all but RPBE, and was a further 0.05 to 0.36 eV uphill (2% to 13% of the error). In rev-vdW-DF2, 93 differences between them of over 0.3 eV (5.1 on average) were 15% off, and 95% had the right sign. So rev-vdW-DF2 missed our pass mark (0.5 eV and 15%). For 3 that burn two precursors' ligands, the mean absolute error was 5.53 eV (8.9% of the mean size) in rev-vdW-DF2, 4.46 (7.1%) in r²SCAN+rVV10, 5.67 (9.1%) in optB88-vdW and 4.88 (7.8%) in RPBE. So rev-vdW-DF2 missed our pass mark (the same).", "Against 15 barriers of small molecules on Ru, Rh, Ir and NiAl, derived from measurements (three are those of functionals that match molecular beams, one of them RPBE), the mean absolute error was 0.41 eV (46% of the mean size) in rev-vdW-DF2, 0.50 (55%) in r²SCAN+rVV10, 0.35 (39%) in optB88-vdW and 0.16 (18%) in RPBE. On average rev-vdW-DF2 put the 7 from the gas 0.56 eV (77%) too low, the 5 splittings on the surface 0.29 eV (31%) too low and the 3 recombinations 0.28 eV (22%) too high. In rev-vdW-DF2, 29 differences between them of over 0.2 eV (0.87 on average) were 58% off, and 86% had the right sign. So rev-vdW-DF2 missed our pass mark (0.2 eV and 25%, with differences under 50% off and 85% right in sign). RPBE met it. Trends between faces are barely tested. No measured case had a halogen, a precursor or a large ligand, or was on Mo or a silicide.", "Against 9 binding energies of H, O and small molecules on Ru, Rh and Ir, derived from measurements, the mean absolute error was 0.33 eV (29% of the mean size) in rev-vdW-DF2, 0.49 (43%) in r²SCAN+rVV10, 0.33 (29%) in optB88-vdW and 0.29 (25%) in RPBE. In rev-vdW-DF2, all of them were too strong. RPBE's error is mostly that of NH₃ and two alkanes, which it binds too weakly or not at all. In rev-vdW-DF2, 7 differences between them of over 0.2 eV (0.61 on average) were 25% off, and 100% had the right sign. So rev-vdW-DF2 missed our pass mark (0.2 eV and 25%, with differences under 50% off and 85% right in sign). Trends between faces are barely tested. No measured case had a halogen, a precursor or a large ligand, or was on Mo or a compound."], "this_network": {"fragments": 56, "steps": {"with a saddle": 69, "with no saddle on their lowest proposed path": 2, "with an estimated top": 2}, "layers": 10}, "how_steps_are_given": "Each functional's list is the reaction energy and the barrier (electronic, in eV), and log10 of the rate constant per second at 200, 300 and 400 °C. All are for the bare face, and count from reactants that lie apart, so crowding changes them. A rate is the constant times each reactant's coverage, and a landing's is for one site at its dose's pressure. The bonds and the prefactor are rev-vdW-DF2's, and the prefactor goes with the electronic barrier at 300 °C. The lists of fastest steps rank only scissions, chosen transfers and desorption, and not additions or most other reverse steps, which may be faster.", "cycle": {"simulation": "rev-vdW-DF2's at 400 °C", "outcome": "no growth of NiAl, with solid C favoured; the precursor by itself deposits more if its residues can form Ni3C (which is unstable to its elements at 300 °C, and so stands for an impure film)", "route": "A closed route for one unit of film, which doesn't run at any useful rate. It's pieced together from the commonest steps in any of that simulation's cycles, with a preference for taking up a co-reactant and for ordinary by-products.", "net": {"reaction": "Ni(EtCp)2(g) + Al(CH3)3(g) → NiAl(s) + 2 cyclo[C(CHCH3)CHCHCHCH](g) + 3/8 CH3CCH(g) + H2(g) + 15/8 CH4(g)", "electronic energy, and free energy at 200, 300 and 400 °C with each gas at 1 bar, in eV": {"rev-vdW-DF2": [-0.08, -2.23, -2.61, -3.0], "r²SCAN+rVV10": [0.54, -1.61, -2.0, -2.38], "optB88-vdW": [0.03, -2.12, -2.51, -2.89], "RPBE": [-0.46, -2.6, -2.99, -3.38]}, "agreement": "The functionals agree on the sign at 300 °C, where they differ by up to 0.99 eV, or 39% of its mean size.", "by_other_methods": {"about": "Enthalpy at 298 K, partly from measurement. The gases and the solid's free atoms are in each method, in Gaussians, with rev-vdW-DF2's vibrations. The atoms condense by their elements' measured enthalpies of sublimation (CRC Handbook, 2000), and a compound forms from its elements in rev-vdW-DF2. It has no spin–orbit coupling, whose lowering of a heavy atom would put deposition further downhill. No rate or simulation uses it. Against the tabulated enthalpies of 12 reductions of gaseous halides and oxides by H₂, the mean absolute error was 0.46 eV (20% of the mean size) in ωB97M-V, 0.55 (23%) in ωB97M(2) and 0.35 (15%) in CCSD(T). So ωB97M-V missed our pass mark (0.5 eV and 15%). On the 26 reactions by which the slabs' methods were checked, the mean absolute error was 0.72 eV (21% of the mean size) in ωB97M-V, 0.85 (25%) in ωB97M(2) and 0.32 (9.4%) in CCSD(T). On the 3 that burn ligands, the mean absolute error was 1.68 eV (2.7% of the mean size) in ωB97M-V, 1.68 (2.7%) in ωB97M(2) and 0.32 (2.1%) in CCSD(T) (on the 1 that gave a value). No scored case had Rh or Ir. The double hybrid ωB97M(2) can break down on Ni and Co complexes: it gives 4.0 eV for Ni(CO)4 → Ni + 4 CO, over twice CCSD(T)'s 1.9. No scored case had Co.", "enthalpy_at_25_°C_eV": {"ωB97M-V": 0.26, "ωB97M(2)": 1.1}}}, "doses": [{"dose": "Ni(EtCp)2", "sum": "Ni(EtCp)2(g) + Al* → NiAl(s) + 2 cyclo[C(CHCH3)CHCHCHCH](g) + H2(g)", "steps": [{"step": "Ni(EtCp)2(g) → Ni(EtCp)2*", "rev-vdW-DF2": [-1.04, 0.0, 3.7, 3.7, 3.6], "r²SCAN+rVV10": [-1.03, 0.0, 3.7, 3.7, 3.6], "optB88-vdW": [-1.14, 0.0, 3.7, 3.7, 3.6], "RPBE": [0.18, 0.18, -4.7, -4.2, -3.8]}, {"step": "Ni(EtCp)2* → Ni(EtCp)* + (EtCp)*", "rev-vdW-DF2": [-1.71, 0.75, 5.7, 6.9, 7.8], "r²SCAN+rVV10": [-1.71, 0.88, 4.4, 5.8, 6.9], "optB88-vdW": [-1.54, 0.78, 5.4, 6.7, 7.6], "RPBE": [-0.74, 1.16, 1.4, 3.3, 4.7], "bonds_at_the_saddle": "Ni–C 2.02 Å", "log10_prefactor": 13.6}, {"step": "Ni(EtCp)* → Ni(cyclo[C(CHCH3)CHCHCHCH])* + H*", "rev-vdW-DF2": [0.62, 1.03, 3.7, 5.3, 6.5], "r²SCAN+rVV10": [0.63, 1.07, 3.3, 5.0, 6.2], "optB88-vdW": [0.64, 1.06, 3.3, 5.0, 6.2], "RPBE": [0.87, 1.18, 2.1, 3.9, 5.3], "bonds_at_the_saddle": "C–H 1.90 Å", "log10_prefactor": 14.4}, {"step": "Ni(cyclo[C(CHCH3)CHCHCHCH])* → Ni* + cyclo[C(CHCH3)CHCHCHCH]*", "note": "Its top is the highest of several saddles.", "rev-vdW-DF2": [1.04, 1.35, -1.0, 1.4, 3.2], "r²SCAN+rVV10": [1.09, 1.43, -1.9, 0.7, 2.6], "optB88-vdW": [1.11, 1.43, -1.8, 0.8, 2.6], "RPBE": [1.38, 1.69, -4.6, -1.5, 0.6], "bonds_at_the_saddle": "Ni–C 2.83 Å", "log10_prefactor": 13.3}, {"step": "(EtCp)* → cyclo[C(CHCH3)CHCHCHCH]* + H*", "rev-vdW-DF2": [0.2, 0.8, 5.9, 7.1, 8.0], "r²SCAN+rVV10": [0.15, 0.82, 5.8, 7.0, 7.9], "optB88-vdW": [0.2, 0.84, 5.5, 6.8, 7.7], "RPBE": [0.45, 0.95, 4.4, 5.9, 6.9], "bonds_at_the_saddle": "C–H 1.78 Å", "log10_prefactor": 14.2}, {"step": "cyclo[C(CHCH3)CHCHCHCH]* → cyclo[C(CHCH3)CHCHCHCH](g)", "times": "2", "rev-vdW-DF2": [1.34, 1.34, 4.6, 7.0, 8.7], "r²SCAN+rVV10": [1.61, 1.61, 1.7, 4.6, 6.7], "optB88-vdW": [1.26, 1.26, 5.5, 7.8, 9.3], "RPBE": [-0.28, 0.0, 13.0, 13.1, 13.1], "log10_prefactor": 18.8}, {"step": "2 H* → H2*", "note": "Its top is the highest of several saddles.", "rev-vdW-DF2": [0.57, 0.78, 5.4, 6.9, 7.9], "r²SCAN+rVV10": [0.86, 0.87, 4.4, 6.1, 7.3], "optB88-vdW": [0.44, 0.78, 5.5, 7.0, 8.0], "RPBE": [0.36, 0.74, 5.8, 7.3, 8.3], "bonds_at_the_saddle": "H–H 1.26 Å", "log10_prefactor": 13.8}, {"step": "H2* → H2(g)", "rev-vdW-DF2": [0.04, 0.04, 11.8, 11.7, 11.6], "r²SCAN+rVV10": [0.04, 0.04, 11.8, 11.7, 11.6], "optB88-vdW": [0.05, 0.05, 11.6, 11.6, 11.5], "RPBE": [-0.01, 0.0, 12.3, 12.1, 11.9], "log10_prefactor": 12.0}, {"step": "Ni* → Ni(s)", "reaction_energy_eV": {"rev-vdW-DF2": -0.96, "r²SCAN+rVV10": -1.2, "optB88-vdW": -0.92, "RPBE": -0.87}}, {"step": "Ni(s) + Al* → NiAl(s)", "reaction_energy_eV": {"rev-vdW-DF2": -1.5, "r²SCAN+rVV10": -1.62, "optB88-vdW": -1.43, "RPBE": -1.6}}]}, {"dose": "Al(CH3)3", "sum": "Al(CH3)3(g) → Al* + 3/8 CH3CCH(g) + 15/8 CH4(g)", "steps": [{"step": "Al(CH3)3(g) → Al(CH3)3*", "rev-vdW-DF2": [-0.91, 0.0, 5.0, 4.9, 4.9], "r²SCAN+rVV10": [-1.08, 0.0, 5.0, 4.9, 4.9], "optB88-vdW": [-0.93, 0.0, 5.0, 4.9, 4.9], "RPBE": [0.05, 0.05, -0.9, -0.6, -0.3]}, {"step": "Al(CH3)3* → Al(CH3)2* + CH3*", "rev-vdW-DF2": [-0.11, 0.13, 11.9, 12.1, 12.2], "r²SCAN+rVV10": [-0.26, 0.06, 12.5, 12.6, 12.7], "optB88-vdW": [0.0, 0.21, 11.0, 11.4, 11.6], "RPBE": [-0.08, 0.19, 11.2, 11.6, 11.8], "bonds_at_the_saddle": "Al–C 2.90 Å", "log10_prefactor": 13.2}, {"step": "Al(CH3)2* → Al(CH3)* + CH3*", "rev-vdW-DF2": [0.25, 0.42, 7.2, 8.0, 8.5], "r²SCAN+rVV10": [0.08, 0.36, 7.8, 8.5, 8.9], "optB88-vdW": [0.37, 0.45, 6.8, 7.7, 8.2], "RPBE": [0.39, 0.56, 5.7, 6.7, 7.4], "bonds_at_the_saddle": "Al–C 3.01 Å", "log10_prefactor": 11.7}, {"step": "Al(CH3)* → Al* + CH3*", "rev-vdW-DF2": [1.26, 1.47, -3.4, -0.7, 1.2], "r²SCAN+rVV10": [1.33, 1.69, -5.6, -2.5, -0.4], "optB88-vdW": [1.33, 1.47, -3.3, -0.6, 1.3], "RPBE": [1.63, 1.81, -6.9, -3.6, -1.3], "bonds_at_the_saddle": "Al–C 3.02 Å", "log10_prefactor": 12.3}, {"step": "CH3* → CH2* + H*", "times": "9/8", "rev-vdW-DF2": [0.4, 0.87, 5.1, 6.5, 7.5], "r²SCAN+rVV10": [0.36, 0.89, 5.0, 6.4, 7.5], "optB88-vdW": [0.43, 0.92, 4.6, 6.1, 7.2], "RPBE": [0.53, 0.96, 4.2, 5.8, 6.9], "bonds_at_the_saddle": "C–H 1.88 Å", "log10_prefactor": 14.2}, {"step": "CH2* → CH* + H*", "times": "9/8", "rev-vdW-DF2": [-0.35, 0.29, 10.6, 11.1, 11.4], "r²SCAN+rVV10": [-0.42, 0.27, 10.8, 11.2, 11.5], "optB88-vdW": [-0.31, 0.34, 10.1, 10.6, 11.0], "RPBE": [-0.32, 0.3, 10.5, 11.0, 11.3], "bonds_at_the_saddle": "C–H 1.61 Å", "log10_prefactor": 13.6}, {"step": "2 CH* → C2H2*", "times": "3/8", "rev-vdW-DF2": [-0.52, 0.97, 2.6, 4.4, 5.7], "r²SCAN+rVV10": [-0.52, 1.05, 1.7, 3.7, 5.1], "optB88-vdW": [-0.5, 0.96, 2.7, 4.5, 5.8], "RPBE": [-0.55, 0.98, 2.5, 4.3, 5.6], "bonds_at_the_saddle": "C–C 2.20 Å", "log10_prefactor": 13.0}, {"step": "C2H2* → CHC* + H*", "times": "3/8", "rev-vdW-DF2": [0.48, 1.43, -0.3, 2.1, 3.8], "r²SCAN+rVV10": [0.38, 1.49, -1.0, 1.5, 3.3], "optB88-vdW": [0.51, 1.46, -0.7, 1.8, 3.6], "RPBE": [0.63, 1.56, -1.7, 1.0, 2.9], "bonds_at_the_saddle": "C–H 1.53 Å", "log10_prefactor": 14.7}, {"step": "CHC* → C2* + H*", "times": "3/8", "rev-vdW-DF2": [0.31, 1.29, 0.7, 2.9, 4.4], "r²SCAN+rVV10": [0.23, 1.29, 0.6, 2.8, 4.4], "optB88-vdW": [0.3, 1.3, 0.5, 2.7, 4.3], "RPBE": [0.36, 1.33, 0.2, 2.5, 4.1], "bonds_at_the_saddle": "C–H 1.44 Å", "log10_prefactor": 14.2}, {"step": "C2* + CH* → CHCC*", "times": "3/8", "rev-vdW-DF2": [-0.08, 1.25, -0.4, 1.9, 3.5], "r²SCAN+rVV10": [-0.04, 1.3, -1.0, 1.4, 3.1], "optB88-vdW": [-0.02, 1.33, -1.3, 1.1, 2.9], "RPBE": [-0.15, 1.19, 0.2, 2.4, 4.0], "bonds_at_the_saddle": "C–C 1.95 Å", "log10_prefactor": 12.8}, {"step": "CHCC* + H* → CH2CC*", "times": "3/8", "rev-vdW-DF2": [-0.43, 0.85, 4.0, 5.6, 6.7], "r²SCAN+rVV10": [-0.28, 0.98, 2.6, 4.4, 5.7], "optB88-vdW": [-0.49, 0.81, 4.4, 5.9, 7.0], "RPBE": [-0.54, 0.83, 4.2, 5.8, 6.9], "bonds_at_the_saddle": "C–H 1.65 Å", "log10_prefactor": 13.1}, {"step": "CH2CC* + H* → CH3CC*", "times": "3/8", "rev-vdW-DF2": [-0.53, 0.79, 4.4, 5.9, 6.9], "r²SCAN+rVV10": [-0.42, 0.88, 3.4, 5.0, 6.2], "optB88-vdW": [-0.6, 0.79, 4.4, 5.9, 6.9], "RPBE": [-0.67, 0.85, 3.7, 5.3, 6.4], "bonds_at_the_saddle": "C–H 1.55 Å", "log10_prefactor": 12.8}, {"step": "CH3CC* + H* → CH3CCH*", "times": "3/8", "rev-vdW-DF2": [-0.39, 0.94, 3.6, 5.4, 6.7], "r²SCAN+rVV10": [-0.33, 0.98, 3.2, 5.1, 6.4], "optB88-vdW": [-0.42, 1.0, 3.0, 4.9, 6.2], "RPBE": [-0.5, 0.85, 4.6, 6.2, 7.3], "bonds_at_the_saddle": "C–H 1.58 Å", "log10_prefactor": 13.7}, {"step": "CH3CCH* → CH3CCH(g)", "times": "3/8", "rev-vdW-DF2": [2.01, 2.01, -3.4, 0.2, 2.7], "r²SCAN+rVV10": [2.29, 2.29, -6.5, -2.4, 0.5], "optB88-vdW": [1.94, 1.94, -2.7, 0.8, 3.2], "RPBE": [1.13, 1.13, 5.8, 7.8, 9.2], "log10_prefactor": 17.8}, {"step": "CH3* + H* → CH4*", "times": "15/8", "rev-vdW-DF2": [-0.58, 0.78, 5.3, 6.8, 7.9], "r²SCAN+rVV10": [-0.33, 0.97, 3.2, 5.1, 6.5], "optB88-vdW": [-0.72, 0.74, 5.7, 7.1, 8.2], "RPBE": [-1.03, 0.64, 6.8, 8.1, 9.0], "bonds_at_the_saddle": "C–H 1.61 Å", "log10_prefactor": 13.7}, {"step": "CH4* → CH4(g)", "times": "15/8", "rev-vdW-DF2": [0.11, 0.11, 11.7, 11.7, 11.7], "r²SCAN+rVV10": [0.12, 0.12, 11.6, 11.6, 11.6], "optB88-vdW": [0.15, 0.15, 11.3, 11.4, 11.4], "RPBE": [-0.05, 0.0, 13.0, 13.1, 12.9], "log10_prefactor": 12.7}]}]}, "competing_reactions": {"fastest_steps_of_each_reactant_and_ligand": {"Ni(EtCp)2*": [{"step": "Ni(EtCp)2* → Ni(EtCp)2(g)", "rev-vdW-DF2": [1.04, 1.04, 8.6, 10.3, 11.5], "r²SCAN+rVV10": [1.03, 1.03, 8.7, 10.4, 11.6], "optB88-vdW": [1.14, 1.14, 7.5, 9.4, 10.7], "RPBE": [-0.18, 0.0, 13.0, 13.1, 13.1], "log10_prefactor": 19.4}, {"step": "Ni(EtCp)2* → Ni(EtCp)* + (EtCp)*", "values": "as above"}, {"step": "Ni(EtCp)2* → Ni(cyclo[C(CHCH3)CHCHCHCH])(EtCp)* + H*", "rev-vdW-DF2": [-0.38, 0.87, 4.8, 6.1, 7.0], "r²SCAN+rVV10": [-0.43, 1.11, 2.2, 4.0, 5.2], "optB88-vdW": [-0.17, 0.95, 3.9, 5.4, 6.4], "RPBE": [1.04, 1.22, 1.0, 3.0, 4.4], "bonds_at_the_saddle": "C–H 1.79 Å", "log10_prefactor": 13.7}], "Al(CH3)3*": [{"step": "Al(CH3)3* → Al(CH3)2* + CH3*", "values": "as above"}, {"step": "Al(CH3)3* → Al(CH3)3(g)", "rev-vdW-DF2": [0.91, 0.91, 8.6, 10.2, 11.2], "r²SCAN+rVV10": [1.08, 1.08, 6.8, 8.6, 9.9], "optB88-vdW": [0.93, 0.93, 8.4, 10.0, 11.0], "RPBE": [-0.05, 0.0, 13.0, 13.1, 13.1], "log10_prefactor": 18.2}], "(EtCp)*": [{"step": "(EtCp)* → cyclo[C(CHCH3)CHCHCHCH]* + H*", "values": "as above"}], "CH3*": [{"step": "CH3* → CH2* + H*", "values": "as above"}, {"step": "CH3* → CH3(g)", "rev-vdW-DF2": [1.69, 1.69, -0.5, 2.4, 4.4], "r²SCAN+rVV10": [1.69, 1.69, -0.6, 2.4, 4.4], "optB88-vdW": [1.59, 1.59, 0.5, 3.3, 5.2], "RPBE": [1.12, 1.12, 5.5, 7.4, 8.7], "log10_prefactor": 17.2}]}, "the_precursor_alone": {"about": "One dose and purge of the precursor on the clean face at 400 °C, in rev-vdW-DF2's simulation.", "gases_given_off_less_taken_up_per_nm2": {"cyclo[C(CHCH3)CHCHCHCH](g)": 50, "H2(g)": 26, "Ni(EtCp)2(g)": -25, "EtCpH(g)": 0.0077}, "left_on_each_nm2": {"Ni*": 1.7, "C2*": 0.15, "C*": 0.11, "CCCHCHCC*": 0.056}, "one_of_its_routes": "Ni(EtCp)2(g) → Ni(s) + 2 cyclo[C(CHCH3)CHCHCHCH](g) + H2(g)", "steps": [{"step": "Ni(EtCp)2(g) → Ni(EtCp)2*", "values": "as above"}, {"step": "Ni(EtCp)2* → Ni(EtCp)* + (EtCp)*", "values": "as above"}, {"step": "Ni(EtCp)* → Ni(cyclo[C(CHCH3)CHCHCHCH])* + H*", "values": "as above"}, {"step": "Ni(cyclo[C(CHCH3)CHCHCHCH])* → Ni* + cyclo[C(CHCH3)CHCHCHCH]*", "values": "as above"}, {"step": "(EtCp)* → cyclo[C(CHCH3)CHCHCHCH]* + H*", "values": "as above"}, {"step": "cyclo[C(CHCH3)CHCHCHCH]* → cyclo[C(CHCH3)CHCHCHCH](g)", "times": "2", "values": "as above"}, {"step": "2 H* → H2*", "values": "as above"}, {"step": "H2* → H2(g)", "values": "as above"}, {"step": "Ni* → Ni(s)", "values": "as above"}]}, "by_thermodynamics": {"about": "Each reactant's most favourable overall reaction by itself or with the film, whatever its rate, among the calculated solids and this network's gases, by rev-vdW-DF2's free energy at 300 °C.", "Ni(EtCp)2": {"reaction": "3/2 NiAl(s) + Ni(EtCp)2(g) → 1/2 Ni5Al3(s) + 19/2 C(s) + 9/2 CH4(g)", "electronic energy, and free energy at 200, 300 and 400 °C with each gas at 1 bar, in eV": {"rev-vdW-DF2": [-6.07, -8.1, -8.47, -8.82], "r²SCAN+rVV10": [-5.8, -7.83, -8.2, -8.55], "optB88-vdW": [-6.22, -8.25, -8.62, -8.97], "RPBE": [-5.11, -7.14, -7.51, -7.86]}, "agreement": "The functionals agree on the sign at 300 °C, where they differ by up to 1.11 eV, or 14% of its mean size."}, "Al(CH3)3": {"reaction": "2 NiAl(s) + Al(CH3)3(g) → Ni2Al3(s) + 3/4 C(s) + 9/4 CH4(g)", "electronic energy, and free energy at 200, 300 and 400 °C with each gas at 1 bar, in eV": {"rev-vdW-DF2": [-1.76, -2.04, -2.1, -2.16], "r²SCAN+rVV10": [-1.78, -2.06, -2.12, -2.18], "optB88-vdW": [-1.71, -1.98, -2.04, -2.1], "RPBE": [-1.58, -1.86, -1.92, -1.98]}, "agreement": "The functionals agree on the sign at 300 °C, where they differ by up to 0.20 eV, or 10% of its mean size."}}, "decomposition_in_the_gas": {"method": "Single points in Gaussian bases in our DFT code, on PBE0-D3(BJ) structures, for the single steps that a search with the learned potential OrbMol-v2 found likeliest. Saddles have transition-state theory's rates, and bonds that break without one a ceiling, from rejoining at every collision. The rates are for 10 Pa of the vapour in 100 Pa of N2, and are forward ones alone, so less is lost where the products rejoin. Surfaces, chains and routes of several steps aren't counted, and can be far faster. Against 5 measured rates of silanes' and aluminium alkyls' eliminations at high pressure, the rates were off by a mean factor of 18.1 in ωB97M-V, 19.8 in PBE0-D3(BJ) and 86.0 in r²SCAN-D4. As free-energy barriers, in ωB97M-V, 8 differences between them of over 0.2 eV (0.68 on average) were 29% off, and 100% had the right sign. So ωB97M-V missed our pass mark (tenfold, with differences under 50% off and 85% right in sign). No transition metal's rate was checked, nor the slowing at low pressure. These rates aren't in the simulation.", "Ni(EtCp)2": {"fastest_at_400_°C": "Ni(EtCp)2 → NiH(EtCp) + cyclo[C(CHCH3)CHCHCHCH]", "log10 of a ceiling on the calculated channels' forward rate per second at 200, 300 and 400 °C": {"ωB97M-V": [-12.8, -8.1, -4.6], "PBE0-D3(BJ)": [-11.4, -7.0, -3.7], "r²SCAN-D4": [-8.5, -4.0, -0.8], "ωB97M(2)": [-11.2, -6.0, -2.4]}}, "Al(CH3)3": {"fastest_at_400_°C": "Al(CH3)3 → Al(CH3)2 + CH3", "log10 of a ceiling on the calculated channels' forward rate per second at 200, 300 and 400 °C": {"ωB97M-V": [-21.6, -14.8, -9.9], "PBE0-D3(BJ)": [-18.9, -12.6, -8.1], "r²SCAN-D4": [-17.6, -11.4, -7.1], "ωB97M(2)": [-21.1, -14.3, -9.6], "CCSD(T)": [-20.3, -13.7, -9.0]}}}}, "simulated_growth": {"about": "Simulated every 25 °C. Growth is the metal's atoms a nm² in the last cycle, and counts from 0.15. It's unlimited, as in chemical vapour deposition, if it's over 30 or if a dose of the precursor by itself still deposits over a quarter as much after 200 to 1,900 s of it, on the shared steps, which lack any traps or routes that this cycle's add. That deposit may then still be changing, by tenfold or more. What one reactant deposits otherwise is named at about that share, and etching is a net loss of the metal. Such rates assume an endless supply of gas. Self-limited growth needn't be saturated, since the cycle may clear the residues that stop a reactant by itself. A window is where growth is self-limited, the metal's share of the deposit is within 9 at.% of the film's, the precursor doesn't go on depositing with its residues, and no foreign solid is named. One is named only if it's favoured at the end of every dose (in unlimited growth, of the precursor's), among the elements and the incomplete set of compounds, nearly all binary, that were calculated. The face also has to hold over one atom a nm² of each of its foreign elements, even if only in whole ligands, so a solid may be favoured within a window too. Of several, the one that gains most for each of its atoms is named, though another may be more stable. All four functionals put every checked deposition from a halide, a carbonyl or RuO4 too far uphill, by about half of its enthalpy's mean size, so a lack of growth, or etching, may be false even where they agree.", "doubt": "Any metal from the precursor by itself grows at this compound face's rates, though it would soon cover the face, so such growth may be false. The precursor's carbon has no sink in the model's main runs, so any that stays shuts the face, and limits the growth by assumption. A lack of deposition by the precursor alone, or a window's upper end, is therefore no sign that it's stable. In the other limit, if its carbon can also become graphite with no barrier, which may be too easy, the precursor alone first goes on depositing at 225 °C in rev-vdW-DF2. Only bare C atoms and chains become graphite, so any other fragments can jam the face, and delay that by over 100 K.", "rev-vdW-DF2": {"outcomes": {"50 to 325 °C": "no growth of NiAl, with solid C favoured", "350 to 500 °C": "no growth of NiAl, with solid C favoured; the precursor by itself deposits more if its residues can form Ni3C (which is unstable to its elements at 300 °C, and so stands for an impure film)", "525 to 550 °C": "no growth of NiAl, with solid C favoured; the co-reactant by itself, from the clean face, goes on depositing its own metal; the precursor by itself deposits more if its residues can form Ni3C (which is unstable to its elements at 300 °C, and so stands for an impure film)", "575 to 650 °C": "the cycles deposit an excess of the co-reactant's metal, with solid C favoured; the co-reactant by itself, from the clean face, goes on depositing its own metal; the precursor by itself deposits more if its residues can form Ni3C (which is unstable to its elements at 300 °C, and so stands for an impure film)"}, "°C": [100, 150, 200, 250, 300, 350, 400], "Ni in a cycle": [0, 0, 0, 0, 0, 0, 0], "Al in a cycle": [0, 0, 0.0082, 0, 0.016, 0.034, 0.094], "Ni from the precursor alone, with no sink for its carbon": [0, 0, 0.068, 0.86, 0.36, 0.23, 0.13], "the same if its residues can form solids": [0, 0, 0.068, 0.86, 0.36, 1.4, 13], "Ni from the precursor alone, if its residues can form solids, and its carbon graphite, with no barrier": [0, 0, 0.068, 1.1, 1.1, 7.3, 21], "atoms from Al(CH3)3 alone, in one dose after a long exposure of the clean face": [0, 0, 0, 0, 0.024, 0.021, 0.059], "still_changing_in_the_last_cycle": "200, 325 to 375, 425 to 525 and 600 to 650 °C", "C left in broken ligands by its first dose": [0.25, 0.44, 0.8, 0.52, 0.2, 0.77, 0.74], "at_400_°C_where_the_cycles_give_no_growth": {"left_on_each_nm2": {"Al*": 13, "Al(CH3)*": 6.4, "CCCHCHCC*": 2.3, "cyclo[C(CC)CCHCHCH]*": 1.3}}}, "r²SCAN+rVV10": {"outcomes": {"50 to 475 °C": "no growth of NiAl, with solid C favoured", "500 °C": "no growth of NiAl, with solid C favoured; the precursor by itself deposits more if its residues can form Ni3C (which is unstable to its elements at 300 °C, and so stands for an impure film)", "525 to 550 °C": "no growth of NiAl, with solid C favoured; the co-reactant by itself, from the clean face, goes on depositing its own metal; the precursor by itself deposits more if its residues can form Ni3C (which is unstable to its elements at 300 °C, and so stands for an impure film)", "575 to 650 °C": "the cycles deposit an excess of the co-reactant's metal, with solid C favoured; the co-reactant by itself, from the clean face, goes on depositing its own metal; the precursor by itself deposits more if its residues can form Ni3C (which is unstable to its elements at 300 °C, and so stands for an impure film)"}, "°C": [100, 150, 200, 250, 300, 350, 400], "Ni in a cycle": [0, 0, 0, 0, 0, 0, 0], "Al in a cycle": [0, 0, 0, 0.0061, 0, 0.013, 0.052], "Ni from the precursor alone, with no sink for its carbon": [0, 0, 0, 0.026, 0.0096, 0.023, 0.023], "Ni from the precursor alone, if its residues can form solids, and its carbon graphite, with no barrier": [0, 0, 0, 0.028, 0.025, 0.23, 1.1], "still_changing_in_the_last_cycle": "275 and 400 to 650 °C", "C left in broken ligands by its first dose": [4.5, 4.2, 3.8, 3.1, 3.4, 3.9, 2.5], "at_400_°C_where_the_cycles_give_no_growth": {"left_on_each_nm2": {"Al*": 13, "Al(CH3)*": 8.1, "CCCHCHCC*": 3.5}}}, "optB88-vdW": {"outcomes": {"50 to 300 °C": "no growth of NiAl, with solid C favoured", "325 to 475 °C": "no growth of NiAl, with solid C favoured; the precursor by itself deposits more if its residues can form Ni3C (which is unstable to its elements at 300 °C, and so stands for an impure film)", "500 to 525 °C": "no growth of NiAl, with solid C favoured; the co-reactant by itself, from the clean face, goes on depositing its own metal; the precursor by itself deposits more if its residues can form Ni3C (which is unstable to its elements at 300 °C, and so stands for an impure film)", "550 to 650 °C": "the cycles deposit an excess of the co-reactant's metal, with solid C favoured; the co-reactant by itself, from the clean face, goes on depositing its own metal; the precursor by itself deposits more if its residues can form Ni3C (which is unstable to its elements at 300 °C, and so stands for an impure film)"}, "°C": [100, 150, 200, 250, 300, 350, 400], "Ni in a cycle": [0, 0, 0.0097, 0, 0, 0, 0], "Al in a cycle": [0, 0, 0.016, 0.0055, 0.016, 0.037, 0.25], "Ni from the precursor alone, with no sink for its carbon": [0, 0, 0.015, 0.49, 2.9, 1.2, 4.0], "the same if its residues can form solids": [0, 0, 0.015, 0.49, 3.0, 6.4, 38], "Ni from the precursor alone, if its residues can form solids, and its carbon graphite, with no barrier": [0, 0, 0.015, 0.49, 3.0, 7.4, 37], "still_changing_in_the_last_cycle": "200, 250, 350, 400 to 500, 550 and 600 to 650 °C", "C left in broken ligands by its first dose": [0.025, 0.15, 0.71, 1.3, 0.01, 0.053, 0.19], "at_400_°C_where_the_cycles_give_no_growth": {"left_on_each_nm2": {"Al*": 13, "Al(CH3)*": 6.4, "cyclo[C(CC)CCHCHCH]*": 3.5, "CCCHCHCC*": 0.57}}}, "RPBE": {"outcomes": {"50 to 125 °C": "no growth of NiAl", "150 to 325 °C": "no growth of NiAl, with solid C favoured", "350 to 375 °C": "no growth of NiAl, with solid C favoured; the co-reactant by itself, from the clean face, goes on depositing its own metal", "400 to 650 °C": "the cycles deposit an excess of the co-reactant's metal, with solid C favoured; the co-reactant by itself, from the clean face, goes on depositing its own metal"}, "°C": [100, 150, 200, 250, 300, 350, 400], "Ni in a cycle": [0, 0, 0, 0, 0, 0, 0], "Al in a cycle": [0, 0, 0, 0, 0.022, 0.44, 1.2], "Ni from the precursor alone, with no sink for its carbon": [0, 0, 0, 0, 0, 0, 0], "Ni from the precursor alone, if its residues can form solids, and its carbon graphite, with no barrier": [0, 0, 0, 0, 0, 0, 0], "atoms from Al(CH3)3 alone, in one dose after a long exposure of the clean face": [0, 0, 0, 0, 0.013, 0.3, 1.2], "C left in broken ligands by its first dose": [0, 0, 0, 0, 0, 0, 0], "at_375_°C_where_the_cycles_give_no_growth": {"left_on_each_nm2": {"Al*": 13, "Al(CH3)*": 4.9, "CCCHCHCC*": 0.59, "C2*": 0.47}}}, "rev-vdW-DF2, if every adsorbate crowds every other": {"50 to 300 °C": "no growth of NiAl, with solid C favoured", "325 to 650 °C": "no growth of NiAl, with solid C favoured; the precursor by itself deposits more if its residues can form Ni3C (which is unstable to its elements at 300 °C, and so stands for an impure film)"}}, "one_simulated_cycle": {"about": "Cycle 100 of rev-vdW-DF2's simulation at 400 °C, on each nm². Only the largest amounts are given.", "doses": [{"dose": "Ni(EtCp)2", "gases_given_off_less_taken_up": {"CH3(g)": 0.0095}, "left_after_its_purge": {"Al*": 13, "Al(CH3)*": 6.4, "CCCHCHCC*": 2.3, "cyclo[C(CC)CCHCHCH]*": 1.3, "CCHCHCC*": 0.25}, "change_in_solids": {}}, {"dose": "Al(CH3)3", "gases_given_off_less_taken_up": {"CH3(g)": 0.27, "Al(CH3)3(g)": -0.094}, "left_after_its_purge": {"Al*": 13, "Al(CH3)*": 6.4, "CCCHCHCC*": 2.3, "cyclo[C(CC)CCHCHCH]*": 1.3, "CCHCHCC*": 0.25}, "change_in_solids": {"Al(s)": 0.084}}]}, "simulated_window_up_to_400_°C": {"rev-vdW-DF2": "none", "r²SCAN+rVV10": "none", "optB88-vdW": "none", "RPBE": "none", "agreement": "No functional has one.", "rev-vdW-DF2, if every adsorbate crowds every other": "none"}}